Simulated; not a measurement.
{"step": "Hf–O + H₂ → Hf–H + H–O", "site": "one of the stack's own Hf–O bonds", "place": "0.9 Å into the amorphous HfO₂ from interface 1, amorphous InGaZn₄O₇ under amorphous HfO₂", "stack": "amorphous HfO₂ on amorphous InGaZn₄O₇", "series": ["the step X–Y + H₂ → X–H + H–Y (X and Y are the bond's own atoms), at the bonds of one interface in a stack of amorphous HfO₂ on amorphous InGaZn₄O₇, at interface 1, amorphous InGaZn₄O₇ under amorphous HfO₂"], "model": "The clean cell has 263 atoms and is 11.0 × 11.0 Å in the plane. It repeats 14 Å of amorphous InGaZn₄O₇ and 12 Å of amorphous HfO₂, with no vacuum. The periodic stack has 14 Å of amorphous InGaZn₄O₇ and 12 Å of amorphous HfO₂, with two abrupt interfaces and no hydrogen. Both glasses were melted and quenched together, with walls to keep their cations from mixing, on the learned potential NEP89, and then annealed on the learned potential PET-MAD, while a restraint kept the layers from polarising along the normal. This one was chosen from 10 that r²SCAN relaxed, by their energies, gaps, built-in fields and odd coordinations. r²SCAN aged it by keeping whichever of 560 local disturbances lowered it, and relaxed its atoms and its period at a fixed area. It is one model of many possible local structures.", "method": "Plane-wave PAW DFT in our DFT code, with waves that fade out about a cutoff of 510 eV and end at 561, the one k-point (¼, ¼, ¼) and 0.01 eV of Gaussian smearing. A model of springs sketched routes for this step, with its possible partners and the sides from which they meet. A learned potential followed those, and proposed 3 routes. The meta-GGA r²SCAN took a single point at each one's top, and relaxed the ends of the lowest 2, with all atoms free in a fixed lattice. It ran a climbing-image nudged elastic band of five inner images on 1 of them. The screened hybrid HSE06 then relaxed that route's ends and band again. The values in the double range-separated hybrid HISS are single points on HSE06's structures. The values in r²SCAN+rVV10 and the GGA RPBE are single points on r²SCAN's structures. The periodic images of each stage's fitted dipole are removed by this study's own model of layered dielectrics. Every functional's start, top and end were solved with a search for lower electronic states. This is one step at one site of one model, and another mechanism can be lower. The energies have no vibrations, tunnelling or temperature.", "known_errors": "Against 10 measured activation energies of H₂'s reaction with dangling bonds and of the H's loss, with zero-point terms, HSE06 was 0.35 eV off on average (16% of their size). That missed our marks, but beat predicting no change between like cases. The others' mean misses were: HISS 0.36 eV (17%), r²SCAN 0.39 eV (18%). At the Si and Ge of a channel, its barriers counted from H₂ in the gas were on average 0.33 eV too low (21%), and its energies to free an H atom 0.48 eV too high (18%). Some of the measured barriers count from H₂ dissolved in the oxide, which could move that first error by 0.1 eV (6%) either way. Those are all in Si, SiGe, SiC or SiO₂, and no other material's, passivant's or step's energy was checked. In 162 cases drawn at random, a wider search from another seed found a top over 0.1 eV lower in r²SCAN for 11, by up to 1.05 eV (65% of its barrier). In 124 cases, VASP's r²SCAN barrier on the same structures differed by 0.01 eV on average (0.9%).", "notes": ["In r²SCAN another route's start, with the reactants placed otherwise, lies 0.49 eV under this one's, so the barrier from there is that much higher.", "The two paths differ in whether Hf158–H264 changes, so some of the functionals' spread may come from that."], "conventions": "The reaction energy is the end's less the start's. Each is this route's own local minimum, with the reactants or the products side by side, and their lowest form can lie well under it. Atoms keep their numbers in the clean stack, but for added ones and the site's own H, which follow those, and z runs across the layers. Each near atom is given in one periodic image, so a bond may cross the cell's edge. An IAO charge is an atom's charge in our DFT code's intrinsic atomic orbitals.", "bonds_in_HSE06": {"broken": ["Hf168–O218", "Hf168–H265", "H264–H265"], "formed": ["O210–H265"]}, "barrier_eV": {"HSE06": 0.21, "HISS": 0.25, "r²SCAN": 0.22, "r²SCAN+rVV10": 0.23, "RPBE": 0.26}, "reverse_barrier_eV": {"HSE06": 0.94, "HISS": 1.02, "r²SCAN": 0.81, "r²SCAN+rVV10": 0.81, "RPBE": 0.8}, "reaction_energy_eV": {"HSE06": -0.73, "HISS": -0.77, "r²SCAN": -0.59, "r²SCAN+rVV10": -0.59, "RPBE": -0.53}, "eV over the neutral site alone and H₂ in the gas": {"start": {"HSE06": 1.15, "HISS": 1.09, "r²SCAN": 1.05, "r²SCAN+rVV10": 0.93, "RPBE": 1.6}, "top": {"HSE06": 1.36, "HISS": 1.35, "r²SCAN": 1.27, "r²SCAN+rVV10": 1.16, "RPBE": 1.86}, "end": {"HSE06": 0.42, "HISS": 0.32, "r²SCAN": 0.46, "r²SCAN+rVV10": 0.34, "RPBE": 1.06}}, "agreement_of_the_functionals": {"spread_of_the_barrier": "0.05 eV, or 24% of HSE06's barrier", "all_give_the_reaction_energy_one_sign": true}, "paths": {"HSE06": {"distance_along_it_angstrom": [0.0, 0.44, 1.02, 1.54, 2.03, 2.59, 3.11], "uncorrected_energy_eV": [0.0, 0.01, 0.08, 0.21, -0.28, -0.61, -0.73], "lengths_angstrom": {"Hf168–O218": [2.48, 2.6, 2.81, 2.95, 3.03, 3.07, 3.04], "Hf168–H265": [2.24, 2.27, 2.39, 2.61, 2.78, 2.86, 2.96], "Hf175–H264": [2.25, 2.22, 2.17, 2.13, 2.09, 2.02, 2.01], "O210–H265": [2.16, 2.05, 1.82, 1.38, 0.99, 0.97, 0.99], "H264–H265": [0.77, 0.77, 0.78, 0.89, 1.39, 1.82, 2.07]}}, "r²SCAN": {"distance_along_it_angstrom": [0.0, 0.46, 1.04, 1.54, 2.03, 2.58, 3.09], "uncorrected_energy_eV": [0.0, 0.02, 0.1, 0.22, -0.17, -0.47, -0.59], "lengths_angstrom": {"Hf158–H264": [2.48, 2.45, 2.34, 2.26, 2.19, 2.14, 2.12], "Hf168–O218": [2.48, 2.62, 2.83, 2.96, 3.04, 3.07, 3.05], "Hf168–H265": [2.25, 2.29, 2.41, 2.62, 2.78, 2.87, 2.96], "Hf175–H264": [2.26, 2.22, 2.17, 2.14, 2.08, 2.02, 2.01], "O210–H265": [2.18, 2.05, 1.79, 1.37, 1.0, 0.98, 1.0], "H264–H265": [0.77, 0.77, 0.78, 0.89, 1.38, 1.83, 2.08]}}}, "hydrogen's_vibrations_in_r²SCAN": {"moving_atoms_with_all_others_held": ["H264", "H265"], "harmonic_modes_per_cm": {"start": [354, 550, 818, 895, 1475, 3902], "top": ["379i", 751, 1026, 1265, 1716, 2320], "end": [857, 925, 1112, 1210, 1546, 2973], "H₂ in the gas": [4437]}, "zero_point_energy_to_add_eV": {"barrier": {"H": -0.057, "D": -0.04}, "top_over_H₂_in_the_gas": {"H": 0.16, "D": 0.12}, "reverse_barrier": {"H": -0.096, "D": -0.068}, "reaction_energy": {"H": 0.039, "D": 0.028}}}, "rates": {"about": "Estimates as (kT/h) exp(−barrier/kT), with any zero-point term above, and with no entropy or tunnelling. They are for atoms that already lie as at that end, so the supply of a reactant isn't in them. A barrier under 0.15 eV has none, nor has a path with no top between its ends, or an end that is held or that lies over a dip. The isotope ratio is from the harmonic partition functions of the modes above. An error of 0.1 eV is a factor of 18 at 125 °C, and of 6 at 400 °C.", "forward at 125 °C": {"log10_per_second": {"HSE06": 11.0, "HISS": 10.5, "r²SCAN": 10.9, "r²SCAN+rVV10": 10.7, "RPBE": 10.3}, "spread_in_decades": 0.7, "rate_over_that_with_D_for_every_moving_H": 2.2}, "forward at 400 °C": {"log10_per_second": {"HSE06": 12.0, "HISS": 11.7, "r²SCAN": 11.9, "r²SCAN+rVV10": 11.9, "RPBE": 11.6}, "spread_in_decades": 0.4, "rate_over_that_with_D_for_every_moving_H": 1.9}, "reverse at 125 °C": {"log10_per_second": {"HSE06": 2.2, "HISS": 1.2, "r²SCAN": 3.9, "r²SCAN+rVV10": 3.9, "RPBE": 4.0}, "spread_in_decades": 2.8, "rate_over_that_with_D_for_every_moving_H": 2.4}, "reverse at 400 °C": {"log10_per_second": {"HSE06": 6.8, "HISS": 6.2, "r²SCAN": 7.8, "r²SCAN+rVV10": 7.8, "RPBE": 7.9}, "spread_in_decades": 1.7, "rate_over_that_with_D_for_every_moving_H": 1.8}}, "electrons_in_HSE06": {"gap of amorphous InGaZn₄O₇, eV": 2.47, "start": {"iao_charges": {"H264": 0.06, "H265": 0.05, "Hf175": 1.43, "O210": -0.87}}, "top": {"iao_charges": {"H264": -0.14, "H265": 0.22, "Hf175": 1.45, "O210": -0.87}}, "end": {"iao_charges": {"H264": -0.29, "H265": 0.36, "Hf175": 1.47, "O210": -0.82}, "localised orbitals over the valence edge of amorphous InGaZn₄O₇": [{"eV": 0.3, "spin": "both", "filling": 1.0, "largest_shares": {"H264": 0.19, "O139": 0.18, "O115": 0.11, "O210": 0.04}}]}}, "ends_in_HSE06": {"start": [{"atom": "H264", "bonds_angstrom": {"H265": 0.771, "Hf158": 2.475}, "bond_angles_degrees": [106.4]}, {"atom": "H265", "bonds_angstrom": {"H264": 0.771, "Hf175": 2.125, "Hf168": 2.244}, "bond_angles_degrees": [88.2, 89.4, 174.0]}, {"atom": "Hf175", "bonds_angstrom": {"O210": 1.956, "O243": 1.966, "O236": 2.026, "O195": 2.062, "H265": 2.125, "O220": 2.187}}, {"atom": "O210", "bonds_angstrom": {"Hf175": 1.956, "Hf182": 2.066, "Zn37": 2.076}, "bond_angles_degrees": [101.9, 102.0, 152.3]}], "end": [{"atom": "H264", "bonds_angstrom": {"Hf175": 2.009, "Hf158": 2.116, "Hf168": 2.117}, "bond_angles_degrees": [100.7, 110.3, 148.7]}, {"atom": "H265", "bonds_angstrom": {"O210": 0.992}}, {"atom": "Hf175", "bonds_angstrom": {"O236": 1.968, "O243": 1.995, "H264": 2.009, "O195": 2.042, "O210": 2.09, "O220": 2.252}}, {"atom": "O210", "bonds_angstrom": {"H265": 0.992, "Zn37": 2.074, "Hf175": 2.09, "Hf182": 2.229}, "bond_angles_degrees": [94.4, 98.0, 103.1, 107.2, 110.1, 137.7]}]}, "near_atoms_in_HSE06_angstrom": {"start": {"H265": [-0.61, 0.67, -0.08], "H264": [-0.5, 1.33, 0.31], "O210": [0.9, -0.74, -0.72], "Hf175": [1.1, 1.13, -1.26], "O131": [-1.93, -0.19, -1.1], "O77": [-0.98, -0.49, 2.08], "Hf158": [0.83, 0.76, 2.32], "Hf168": [-2.51, 0.38, 1.07], "O195": [1.8, 1.73, 0.58], "O213": [1.79, -0.88, 1.82], "O136": [-0.91, -2.54, 0.4], "Hf182": [1.17, -2.3, 0.61], "O139": [-0.75, 2.04, 2.06], "O236": [-0.13, 2.7, -1.6], "Zn37": [0.93, -1.72, -2.54], "Hf162": [-2.4, -2.27, -0.88], "O220": [0.93, 0.28, -3.27], "O238": [-2.85, 2.14, 0.08], "O127": [-0.92, -2.64, -2.35], "O117": [2.07, -2.88, -1.34], "Ga6": [-2.88, 0.66, -2.41], "O243": [2.9, 1.66, -1.85], "Hf145": [-1.82, 3.65, -0.86], "Zn36": [2.66, 1.11, -3.84], "O218": [-3.56, -1.15, 2.71]}, "top, those over 0.1 Å from the start": {"H265": [0.0, 0.0, 0.0], "H264": [-0.29, 0.78, 0.3], "O77": [-1.04, -0.53, 2.15], "Hf168": [-2.36, 0.49, 0.99], "O139": [-0.87, 2.0, 2.0], "O218": [-3.7, -1.33, 2.88]}, "end, those over 0.1 Å from the start": {"H265": [-0.29, -0.71, -0.89], "H264": [-0.25, 0.93, 0.36], "O210": [0.7, -0.8, -0.84], "Hf175": [1.05, 1.24, -1.14], "O131": [-1.81, -0.19, -1.11], "O77": [-0.97, -0.58, 2.14], "Hf158": [0.78, 0.83, 2.21], "Hf168": [-2.23, 0.52, 0.98], "O195": [1.89, 1.86, 0.61], "O213": [1.79, -0.8, 1.66], "O136": [-0.81, -2.61, 0.41], "Hf182": [1.24, -2.37, 0.65], "O139": [-0.92, 1.99, 2.17], "Zn37": [1.0, -1.75, -2.65], "Hf162": [-2.39, -2.33, -0.8], "O238": [-2.81, 2.17, -0.01], "O218": [-3.7, -1.32, 2.9]}}, "run_times": ["r²SCAN relaxation in our DFT code (263 atoms): 108 s on 16 vCPUs (AMD EPYC).", "r²SCAN single point with a search for lower states in our DFT code, 4 runs (263 to 265 atoms): 173 to 461 s each on 32 vCPUs (AMD EPYC, Intel Xeon).", "sketches of the reaction's routes from a model of springs: 4 s on 2 vCPUs (AMD EPYC).", "searches for saddles and their ends with a learned potential, and not DFT (265 atoms): 32 s on one shared H100.", "r²SCAN single point in our DFT code, 3 runs (265 atoms): 68 to 147 s each on 16 vCPUs (AMD EPYC, Intel Xeon).", "r²SCAN relaxation of a reaction's end in our DFT code, 4 runs (265 atoms): 179 to 327 s each on 16 vCPUs (AMD EPYC, Intel Xeon).", "r²SCAN elastic band in our DFT code (265 atoms): 808 s on 32 vCPUs (Intel Xeon).", "HSE06 relaxation in our DFT code (263 atoms): 42 s on one H200.", "HSE06 single point with a search for lower states in our DFT code (263 atoms): 1,211 s on 32 vCPUs (AMD EPYC).", "HSE06 relaxation of a reaction's end in our DFT code (265 atoms): 397 s on 32 vCPUs (AMD EPYC).", "HSE06 relaxation of a reaction's end in our DFT code (265 atoms): 22 s on one H200.", "HSE06 elastic band in our DFT code (265 atoms): 142 s on one H200.", "HSE06 single point with a search for lower states in our DFT code, 3 runs (265 atoms): 59 to 66 s each on one H200.", "HISS single point with a search for lower states in our DFT code, 3 runs (265 atoms): 77 to 94 s each on one H200.", "HISS single point with a search for lower states in our DFT code (263 atoms): 1,617 s on 32 vCPUs (AMD EPYC).", "RPBE single point with a search for lower states in our DFT code, 4 runs (263 to 265 atoms): 86 to 125 s each on 32 vCPUs (AMD EPYC).", "r²SCAN+rVV10 single point with a search for lower states in our DFT code, 4 runs (263 to 265 atoms): 113 to 227 s each on 32 vCPUs (AMD EPYC, Intel Xeon).", "r²SCAN displacements of hydrogen in our DFT code, 3 runs (265 atoms): 465 to 944 s each on 16 vCPUs (AMD EPYC, Intel Xeon)."]}